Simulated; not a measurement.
{"formula": "Hf6CoRu5", "space_group": "Immm", "property": "Bader charges", "method": {"name": "r²SCAN, with Bader's analysis of the density", "program": "our DFT code", "known_error": "In our tests on over 100 crystals, our DFT code's and VASP's mean charges of an element differed by 0.01 e in the median, and by about 0.3 e at most, in perchlorates, where our DFT code's match a calculation with all the electrons."}, "notes": ["Sites are numbered by element in the order of the structure's list, and are given only where an element's atoms differ by 0.05 e or more.", "A Bader charge is not an oxidation state: in a salt it's usually smaller, and in an alloy it also counts how the atoms share the space.", "Our own script averages the atoms' charges, and gives any maximum of the density on a bond between two like atoms of a non-metal or metalloid to those atoms.", "Electrons between the atoms, as in an electride, count as an atom's unless the density has a maximum there.", "The values leave out spin–orbit coupling.", "The remaining notes are on the crystal's structure and ground state.", "r²SCAN puts the magnetic metals Cr, Fe and Co too low in energy beside many of their compounds, so one that has been made can seem unstable, most of all where that element is among its competing phases.", "r²SCAN can give a metal moments that are too large, or that the real one lacks, and can choose the wrong order."], "caution": "The crystal's structure or ground state is in some doubt; see the notes after the results.", "values": {"mean_charges_e": {"Hf": 1.54, "Co": -0.93, "Ru": -1.67}, "charges_of_unlike_sites_e": {"Ru1": -1.73, "Ru2": -1.74, "Ru3": -1.56}, "mean_basin_volumes_Å3": {"Hf": 13.1, "Co": 16.3, "Ru": 21.3}}, "structure": {"cell": {"a": 4.563, "b": 6.433, "c": 13.696}, "sites": [["Hf", "4g", 0, 0.2478, 0], ["Hf", "8l", 0, 0.2513, 0.3342], ["Co", "2b", 0, 0.5, 0.5], ["Ru", "2c", 0.5, 0.5, 0], ["Ru", "4i", 0, 0, 0.1667], ["Ru", "4j", 0.5, 0, 0.3336]], "relaxed_in": "r²SCAN", "starting_structure": "a calculated one from the Alexandria database"}, "ground_state": {"method": "r²SCAN", "program": "our DFT code", "energy_above_hull_meV_per_atom": 19, "magnetic_order": "antiferromagnetic", "kind_of_order_is_decided_in_this_method": false}, "notes_on_the_results": {"notes": ["The remaining notes are on the crystal's structure and ground state.", "The magnetic order is undecided, since the lowest states are too close to rank with confidence."]}, "run_times": {"this_property": ["Our DFT code, r²SCAN single point with Bader charges (24 atoms, 288 k-points, spin-polarised): 3.6 min on 16 vCPUs (Intel Xeon)."]}}